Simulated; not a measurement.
{"series": "the O 1s line of O that is bonded to three Hf and one Ta at an interface, from that of the amorphous HfO₂ there, by the stack", "what_changes": "the stack, and the atom's own place and strain", "about": "These values are gathered from the members' own records, and the series may have further members that aren't given here. A pair of members is compared in the methods that have both. The methods disagree on it if two put it in opposite orders, each by more than any stated margin, and it's otherwise too close to tell if one is within that margin. Signs are counted likewise. A percentage is null where the mean size is within the margin. Agreement between methods doesn't show that they're right.", "quantities": [{"quantity": "its shift, in eV", "methods_and_checks": ["XPS binding energies by ΔSCF in VASP 6.6.1, with plane waves to 420 eV and PAW potentials, in the meta-GGA r²SCAN, the meta-GGA LAK and the GGA PBEsol, each self-consistent. A binding energy is the total energy with one core electron taken from one atom, less the ground state's, with the atoms held. The valence electrons relax about the hole. The hole is spherical and has no spin, and the other core electrons are frozen, so there are no multiplets, spin–orbit splittings, satellites or widths. The structures were relaxed beforehand in our DFT code's r²SCAN. The runs have the one k-point (¼, ¼, 0), 0.2 eV of Gaussian smearing and no spin. The electron goes to the Fermi level, so the cell stays neutral. The hole's periodic images are removed by this study's own model of a Gaussian charge between grounded plates, with the oxide's calculated optical permittivity. The metal's electrons screen the hole, partly on its own atom, whose gain is counted in the bands within about 1 eV of the Fermi level. Holes are made only in the metal and within about 5.5 Å of it, since in so small a cell a further one and its images can pull the oxide's conduction band down to the Fermi level. Each binding energy is calculated as a difference from the same line in a gas, and put on an absolute scale by the measured O 1s at 539.9 eV in H₂O (as given in Huang, J. Chem. Theory Comput., 20, 7990, 2024). A shift uses no measured value. Against measurements, this study's HSE06 values (r²SCAN's at metals) were off on average by 0.32 eV (28.4%) in 55 shifts of atoms at interfaces or defects (with the right sign in 50 of the 51 of 0.3 eV or more), 0.33 eV (12.1%) in 16 shifts between layers (with the right sign in 16 of the 16 of 0.3 eV or more) and 0.42 eV (42% of a typical shift of 1 eV) in 38 lines counted from another element's or from a metal's Fermi level. Our marks are 25% with nine right signs in ten for each of the first two groups, and 0.5 eV for the third. By those, the first misses. Without GeO₂'s values, whose miss led us to change Ge's PAW file, the first group was 0.29 eV (26.6%) off, and the first misses. 49 more measured values have no calculated one. A measured peak's assignment to a bonding is itself often inferred, and some were measured on another shell, as Ga's and Ge's 3d. Of the shifts in the first two groups, O's 12 were 0.50 eV (32.1%) off. As a test of the frozen core, HSE06's shifts between gas molecules were set against all-electron ΔSCF in PySCF: O 1s was, on average over 15 shifts, 0.02 eV (1%) off. Each value is one atom's, in one small model, and atoms of one bonding differ by a few tenths of an eV in a glass. The core is frozen but for the hole."], "members": [{"member": "O192 in a stack of amorphous HfO₂ between TaN(001) electrodes, 2.0 Å into the amorphous HfO₂ from the electrode's outer plane at interface 1", "note": "At a gate the oxide's mean line has the screening of up to three holes, which the metal screens unevenly, so it's uncertain by a few tenths of an eV.", "r²SCAN": 0.19, "LAK": 0.17, "PBEsol": 0.23}, {"member": "O248 in a stack of amorphous HfO₂ between TaN(001) electrodes with 4.8 more O per nm², 2.0 Å into the amorphous HfO₂ from the electrode's outer plane at interface 2", "note": "At a gate the oxide's mean line has the screening of up to three holes, which the metal screens unevenly, so it's uncertain by a few tenths of an eV.", "r²SCAN": 0.03, "LAK": 0.0, "PBEsol": 0.08}], "agreement": {"margin": 0.1, "all methods": {"on_each_member's_sign": {"agree": 1, "disagree": 0, "too_close_to_tell": 1}, "on_each_pair's_order": {"agree": 1, "disagree": 0}}, "LAK against r²SCAN": {"on_each_member's_sign": {"agree": 1, "disagree": 0, "too_close_to_tell": 1}, "on_each_pair's_order": {"agree": 1, "disagree": 0}, "mean_difference": -0.025, "mean_absolute_difference_as_percent_of_the_mean_size": 22.7, "mean_absolute_difference_in_changes_between_members_as_percent_of_their_mean_size": 6.3}, "PBEsol against r²SCAN": {"on_each_member's_sign": {"agree": 1, "disagree": 0, "too_close_to_tell": 1}, "on_each_pair's_order": {"agree": 1, "disagree": 0}, "mean_difference": 0.045, "mean_absolute_difference_as_percent_of_the_mean_size": 40.9, "mean_absolute_difference_in_changes_between_members_as_percent_of_their_mean_size": 6.2}}}]}